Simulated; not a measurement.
{"formula": "KIF6", "space_group": "R-3", "property": "relaxed structure and formation energy", "method": {"name": "r²SCAN", "program": "our DFT code", "known_error": "On oxides and halides in our tests, it missed measured formation enthalpies by 0.07 eV per atom and volumes by 1% on average. Its competing phases and elements may have used any of our builds. Put on one zero, their energies agreed within 0.13 meV per atom in nine of ten, but about one magnetic run in fifty ended in another state."}, "notes": ["A learned potential took the relaxation's first steps, and DFT finished it. No distortion of lower symmetry was looked for, except any that an order of spins or orbitals brings, so the crystal may be unstable against one.", "The values with spin–orbit coupling rest on a further run, with no atom moved. All the others leave it out. In our tests on six compounds, our DFT code and VASP differed by 0.01 eV per atom on average in the coupling's effect on the formation energy.", "The hull is built from a list of measured and predicted phases of these elements, in the same method. Most of those were relaxed by a learned potential and then loosely by DFT, which in a few left the potential's cell as it was.", "The formation energy is relative to bcc K, solid I₂ and F₂ molecules.", "The gap of a halide in r²SCAN is typically 25 to 35% too narrow, by our tests.", "With spin–orbit coupling a gap in r²SCAN is usually too narrow, so it needn't be nearer the real one than the gap without."], "values": {"formation_energy_eV_per_atom": -2.017, "energy_above_hull_meV_per_atom": 29, "cohesive_energy_eV_per_atom": 2.94, "band_gap_eV": 4.22, "gap_is_direct": false, "least_direct_gap_eV": 4.3, "density_g_per_cm3": 3.72, "volume_Å3_per_atom": 15.6, "magnetic_order": "none", "formation_energy_with_spin_orbit_eV_per_atom": -2.004, "band_gap_with_spin_orbit_eV": 3.85, "least_direct_gap_with_spin_orbit_eV": 3.87, "dimensions_of_bonding": 3, "is_polar": false, "nearest_neighbours_Å": {"I–F": 2.0, "K–F": 2.86}, "neighbours": {"K": "12 F (6 at 2.86 and 6 at 3.03 Å) [KF₁₂ cuboctahedron]", "I": "6 F at 2.00 Å [IF₆ octahedron, angles 87 to 93°]", "F": "1 I at 2.00 Å and 2 K at 2.86 and 3.03 Å"}, "lowest_mixture_of_other_formulas": [{"formula": "K2IF7", "space_group": "C2/c", "share_of_atoms": 0.5, "formation_energy_eV_per_atom": -2.247, "structure_is_from": "Alexandria"}, {"formula": "KI3F16", "space_group": "P2_1/c", "share_of_atoms": 0.5, "formation_energy_eV_per_atom": -1.844, "structure_is_from": "the Materials Project"}], "energy_above_that_mixture_meV_per_atom": 29}, "structure": {"cell": {"a": 7.551, "c": 7.584}, "sites": [["K", "3a", 0, 0, 0], ["I", "3b", 0, 0, 0.5], ["F", "18f", 0.0602, 0.2336, 0.6602]], "relaxed_in": "r²SCAN", "before_relaxation": {"source": "a calculated one from the Open Quantum Materials Database", "space_group": "R-3", "cell": {"a": 7.206, "c": 7.148}, "sites": [["K", "3a", 0, 0, 0], ["I", "3b", 0, 0, 0.5], ["F", "18f", 0.0557, 0.2411, 0.6719]]}}, "notes_on_the_results": {"notes": ["Another structure of this formula, one built by analogy with a form of KAuF₆, in space group P1, lies 25 meV per atom below the crystal. That structure has a formation energy of −2.042 eV per atom and 15.7 Å³ per atom, and is listed with 8 atoms in its primitive cell. On its own mesh of k-points, that structure's gap is 4.7 eV in r²SCAN.", "No moments survive from a start with parallel spins.", "The band gap is indirect, from a point near k = (0, 0, 0.84) to the zone-boundary point k = (0.5, 0, 0.5). The least direct gap lies at a point near k = (0.27, 0.06, 0.71). Here k is in the reciprocal axes of the conventional cell."]}, "run_times": {"relaxation_and_ground_state": ["The learned potential PET-MAD, first guess at the structure, which DFT may not use (8 atoms): 11 s on 4 vCPUs (AMD EPYC).", "Our DFT code, r²SCAN single point, 3 runs (8 atoms): from 4 s (54 k-points) to 6 s (320 k-points) on 4 vCPUs (Intel Xeon), summing to 16 s.", "Our DFT code, r²SCAN relaxation (8 atoms, 81 k-points, 6 steps): 9 s on 4 vCPUs (Intel Xeon).", "Our DFT code, r²SCAN single point with band energies, 3 runs (8 atoms, 81 k-points): from 5 s (bands at 22 k-points) to 7 s (bands at 80 k-points) on 4 vCPUs (Intel Xeon), summing to 18 s.", "Our DFT code, r²SCAN+SOC single point with band energies (8 atoms, 54 k-points, bands at 12 k-points): 9 s on 4 vCPUs (Intel Xeon).", "Our DFT code, r²SCAN+SOC single point with band energies (8 atoms, 54 k-points, with a search for the band edges over many further k-points): 6 s on 16 vCPUs (Intel Xeon).", "Together these used 5.8 vCPU-minutes."]}}